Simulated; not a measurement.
{"formula": "CuGa2", "space_group": "P4/mmm", "property": "surface energy and work function", "of": {"face": "(1 0 0)", "termination": "half a plane of Ga, with Cu at 1.41 Å beneath it as cut"}, "method": {"name": "r²SCAN on a slab", "program": "dft", "known_error": "In our r²SCAN tests, work functions were 0.2 eV too low on average and up to 0.7 (37 faces of 16 crystals), and five elements' mean surface energies within 21% of measurement; compounds' are untested."}, "notes": ["The surface stress is rough: in our test on one face of a metal, it went from 0.8 to 1.9 N/m with the mesh and the thickness.", "The cut leaves half of one plane on each side, and a face that ends in a whole plane can have very different values.", "The cut breaks 24.7 Cu–Ga (2.57 Å), 12.4 Ga–Ga (2.81 Å) and 6.2 Cu–Cu (2.81 Å) bonds per nm², for the two new faces together.", "The slab is bare and stoichiometric. A learned potential (PET-OMat) chose its cut and starting positions, from which r²SCAN relaxed it. A reconstruction may have been missed, and no other thickness was tried.", "The remaining notes are on the crystal's structure and ground state.", "A real form can lie above another if it is made at high pressure or temperature. DFT can also misrank two forms, as r²SCAN puts rutile above anatase, and hcp Co above bcc."], "structure": {"cell": {"a": 2.815, "c": 5.749}, "sites": [["Cu", "1a", 0, 0, 0], ["Ga", "2h", 0.5, 0.5, 0.2833]], "relaxed_in": "r²SCAN", "starting_structure": "a measured one from the Crystallography Open Database", "slab": {"atoms": 36, "thickness_A": 16.9, "surface_cell": {"a": 2.81, "b": 11.5, "gamma": 90.0}}}, "values": {"surface_energy_J_per_m2": 0.96, "work_function_eV": 4.37, "tensile_surface_stress_averaged_over_directions_N_per_m": 1.0, "outer_atoms_move_out_from_slab_middle_A": {"Ga": -0.14}}, "ground_state": {"method": "r²SCAN", "program": "dft", "energy_above_hull_meV_per_atom": 20, "magnetic_order": "none"}, "notes_on_the_results": {"notes": ["The remaining notes are on the crystal's structure and ground state.", "The crystal lies 20 meV per atom above another structure of this formula, one built by analogy with a form of CuAl₂, in space group Fm-3m."]}, "run_times": {"this_property": ["The learned potential PET-OMat, first guess at the structure, which DFT may not use (3 atoms): 11 s on 4 vCPUs (Intel Xeon).", "The learned potential PET-OMat, screening and relaxations of candidate slabs, 3 runs (at most 112 atoms): from 19 s (1 face) to 2.3 min (13 faces) on 16 vCPUs (AMD EPYC), summing to 3.2 min.", "r²SCAN relaxation in a fixed cell, 2 runs (cell with vacuum): 27 s (18 atoms, 78 k-points, 5 steps) and 51 s (36 atoms, 52 k-points, 4 steps) on 16 vCPUs (AMD EPYC).", "r²SCAN relaxation in a fixed cell (9 atoms, 169 k-points, cell with vacuum, 5 steps): 19 s on 4 vCPUs (AMD EPYC).", "r²SCAN single point, 2 runs (cell with vacuum): 25 s (18 atoms, 180 k-points) and 68 s (36 atoms, 100 k-points) on 16 vCPUs (AMD EPYC).", "r²SCAN single point, 4 runs: from 14 s (3 atoms, 4,800 k-points) to 31 s (6 atoms, 2,400 k-points) on 4 vCPUs (AMD EPYC), summing to 97 s.", "Together these used 1.8 vCPU-hours.", "These runs were for 3 cuts of its faces together."]}}